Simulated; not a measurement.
{"formula": "In2W3O12", "space_group": "Pbcn", "property": "thermal expansion", "method": {"name": "the quasi-harmonic approximation to first order (Grüneisen's relation), by finite displacements in r²SCAN", "program": "The DFT code for the forces and stresses, with our own scripts for the phonons and their sums", "known_error": "In our test of r²SCAN on 31 insulators without moments, mostly simple and all bonded in three dimensions, which left out unsettled results, the mean coefficient near 300 K was typically 9% from the measured one, and nine in ten were within 20%."}, "notes": ["Wavevectors q are in the reciprocal axes of the conventional cell.", "The values leave out spin–orbit coupling.", "The remaining notes are on the crystal's structure and ground state.", "In a wide-gap oxide of Ti, V, Nb, Ta, Mo or W, the gap in r²SCAN is typically 0 to 15% below the measured edge of absorption, by our tests."], "caution": "Some of these results are doubtful; see the notes after them.", "values": {"mean_linear_expansion_at_300_K_1e-6_per_K": null}, "structure": {"cell": {"a": 13.412, "b": 9.7, "c": 9.796}, "sites": [["In", "8d", 0.1191, 0.2508, 0.0362], ["W", "4c", 0, 0.5243, 0.25], ["W", "8d", 0.1453, 0.1012, 0.3791], ["O", "8d", 0.0282, 0.175, 0.4184], ["O", "8d", 0.0574, 0.3718, 0.876], ["O", "8d", 0.0924, 0.4181, 0.1742], ["O", "8d", 0.1402, 0.0798, 0.9039], ["O", "8d", 0.1736, 0.1334, 0.2049], ["O", "8d", 0.2372, 0.1749, 0.4866]], "relaxed_in": "r²SCAN", "starting_structure": "a calculated one from the Materials Project"}, "ground_state": {"method": "r²SCAN", "program": "dft", "energy_above_hull_meV_per_atom": 9, "magnetic_order": "none"}, "notes_on_the_results": {"notes": ["The expansion isn't settled, since at the wavevectors that were sampled some modes change so steeply with strain that by 300 K the terms which this first-order theory leaves out are large. The mode most at fault lies at 37 cm⁻¹, with 57% of its kinetic energy on O, and has a Grüneisen parameter of −12.6. Taken at face value it gives a mean linear coefficient of −6.3 × 10⁻⁶/K. The numbers that follow may be far off, and aren't counted as results. The phonons are frozen waves at one special wavevector, in a supercell of 136 atoms, with the crystal pulled and pushed by up to 0.8%. The wavevectors were chosen by the learned potentials PET-OMAD and PET-MAD, which give −11.7 and 0.1 × 10⁻⁶/K for the mean coefficient at 300 K, on structures that the potentials relaxed and DFT didn't.", "At 300 K the mean linear coefficient is −6.3 × 10⁻⁶/K: −3.4 along a, −10.6 along b and −4.8 along c. The mean coefficient is −8.3 at 100 K, −7.1 at 200 K, −5.7 at 400 K, −5.3 at 500 K, −4.9 at 700 K, −4.7 at 1000 K and −4.6 at 1300 K, and averages −5.2 from 300 to 1000 K. The modes and the stiffness are kept as at 0 K, so above 300 K a real crystal's coefficient usually rises further than these do.", "At 300 K the coefficient is the mean Grüneisen parameter, −0.37, times the heat capacity, 1.65 J/(K cm³), over three times the bulk modulus, 32.3 GPa by Reuss's bound, all at the volume that zero-point motion gives at 0 K. The first two multiply to the thermal pressure coefficient, by which the pressure rises at fixed volume: −0.61 MPa/K. The full quasi-harmonic approximation, which lets the crystal soften as it swells, gives −8.0 × 10⁻⁶/K, which differs by over 15%, and so isn't counted as a result. In our test on alkali halides it was 30 to 60% above measurement in PBEsol, and 10 to 25% in r²SCAN, while the first-order value was within 10% in both. Here the full approximation takes each frequency as a straight line in the strain. In our test on seven cubic crystals, a fifth to a third of its rise over the first-order value came from that simplification.", "The lowest third of the modes, at 98 cm⁻¹ on average and with 49% of their kinetic energy on O, have a Grüneisen parameter of −1.29, and add −9.5 × 10⁻⁶/K to the mean coefficient. For the middle third (270 cm⁻¹, 72% on O) those are 0.19 and 1.3, and for the highest (757 cm⁻¹, 91% on O) 0.65 and 2.0. Each parameter may be off by 0.4 or more.", "Modes with a negative Grüneisen parameter, which stiffen as the crystal swells, take 10.9 × 10⁻⁶/K from the mean coefficient, which is more than the rest adds. They lie at 65 cm⁻¹ on average, with 49% of their kinetic energy on O.", "If the cell were held, the thermal pressure would grow by −0.30 along a, −1.23 along b and −0.92 along c, in MPa/K. The compliances that turn that into strain, at the volume of 0 K, are S₁₁ = 19.8, S₂₂ = 15.0, S₃₃ = 15.1, S₁₂ = −2.50, S₁₃ = 0.67 and S₂₃ = −7.62 per TPa.", "Zero-point motion changes the static crystal's volume by +0.49%, and warming to 300 K by a further −0.62%, which makes 18.72 Å³ per atom. That takes the bulk modulus from the static crystal's 30.7 GPa to 30.5. The heat capacity at 300 K is 18.7 J/(K·mol of atoms) at constant volume, and 18.7 at constant pressure.", "The calculated modes' frequencies follow, in cm⁻¹ at the volume of 0 K, with each one's Grüneisen parameter under an even pressure in brackets. At q = (0, 0, 1/2): 2 × 23 (−6.41), 2 × 37 (−1.98), 2 × 37 (−13), 2 × 45 (−1.63), 2 × 46 (−1.84), 2 × 51 (−5.41), 2 × 56 (−2.91), 2 × 57 (−2.00), 2 × 60 (−1.00), 2 × 63 (−1.49), 2 × 68 (−0.48), 2 × 74 (−0.57), 2 × 76 (−0.91), 2 × 79 (−0.13), 2 × 84 (0.86), 2 × 85 (0.62), 2 × 97 (−0.85), 2 × 97 (−0.92), 2 × 104 (−1.69), 2 × 106 (1.33), 2 × 107 (−0.34), 2 × 115 (0.35), 2 × 123 (−0.17), 2 × 125 (−0.18), 2 × 126 (−1.73), 2 × 133 (0.22), 2 × 138 (0.28), 2 × 142 (−0.94), 2 × 149 (0.69), 2 × 154 (0.05), 2 × 157 (−0.16), 2 × 166 (−0.07), 2 × 167 (−0.20), 2 × 168 (−0.89), 2 × 175 (0.00), 2 × 183 (0.32), 2 × 195 (0.75), 2 × 203 (−0.01), 2 × 208 (0.15), 2 × 210 (−0.12), 2 × 217 (0.12), 2 × 220 (−0.13), 2 × 224 (0.18), 2 × 225 (0.21), 2 × 231 (0.35), 2 × 237 (0.16), 2 × 242 (1.08), 2 × 244 (1.25), 2 × 274 (−0.43), 2 × 279 (−0.36), 2 × 282 (−0.19), 2 × 282 (−0.13), 2 × 294 (−0.24), 2 × 294 (0.01), 2 × 296 (−0.24), 2 × 297 (−0.13), 2 × 301 (−0.06), 2 × 309 (−0.18), 2 × 309 (0.03), 2 × 310 (0.06), 2 × 314 (0.16), 2 × 320 (0.30), 2 × 326 (0.76), 2 × 327 (0.62), 2 × 329 (0.54), 2 × 335 (0.62), 2 × 335 (0.37), 2 × 341 (0.85), 2 × 344 (0.36), 2 × 347 (0.60), 2 × 354 (0.83), 2 × 359 (0.73), 2 × 362 (0.84), 2 × 362 (0.73), 2 × 381 (1.24), 2 × 382 (1.21), 2 × 383 (1.23), 2 × 388 (1.25), 2 × 823 (0.35), 2 × 827 (0.37), 2 × 834 (0.38), 2 × 839 (0.35), 2 × 846 (0.34), 2 × 846 (0.33), 2 × 861 (0.37), 2 × 866 (0.29), 2 × 872 (0.33), 2 × 873 (0.29), 2 × 878 (0.39), 2 × 882 (0.35), 2 × 889 (0.45), 2 × 890 (0.46), 2 × 973 (0.17), 2 × 982 (0.17), 2 × 986 (0.33), 2 × 999 (0.25), 2 × 1012 (0.30), 2 × 1015 (0.26), 2 × 1017 (0.27), 2 × 1019 (0.33), 2 × 1024 (0.28), 2 × 1029 (0.30).", "In DFT the crystal has no imaginary mode at the wavevectors that were calculated for these numbers, near the volume that zero-point motion gives it. It is stable throughout the zone in the learned potentials PET-OMAD and PET-MAD, on structures that the potentials relaxed and DFT didn't. Left out are defects, melting and other changes of phase, and any anharmonicity beyond the modes' shift with strain.", "In its harmonic spectrum, by frozen waves, a mode at Γ or on the zone's boundary is too soft, beside the calculation's noise, to be sure of its frequency or that it's real."]}, "run_times": {"this_property": ["The learned potential PET-OMAD, relaxation, and quasi-harmonic phonons in supercells (68-atom unit cell): 22 min on 16 vCPUs (AMD EPYC).", "The learned potential PET-MAD, relaxation, and quasi-harmonic phonons in supercells (68-atom unit cell): 30 min on 16 vCPUs (AMD EPYC).", "The learned potential PET-OMat, relaxation, and quasi-harmonic phonons in supercells (68-atom unit cell): 7.4 min on 16 vCPUs (Intel Xeon).", "r²SCAN single point, 214 runs: from 37 s (68 atoms, 24 k-points, 525 eV cutoff) to 11 min (136 atoms, 4 k-points, 529 eV cutoff) on 4 vCPUs, summing to 9.7 h.", "r²SCAN single point, 3 runs: from 36 s (68 atoms, 24 k-points, 525 eV cutoff) to 69 s (136 atoms, 4 k-points, 529 eV cutoff) on 16 vCPUs, summing to 2.4 min.", "r²SCAN single point, 5 runs (136 atoms, 4 k-points, 529 eV cutoff): 4 to 5 s each on one H100 GPU, summing to 22 s.", "Together these used 55 vCPU-hours and 22 s of an H100."]}}